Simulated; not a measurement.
{"formula": "Co2MnPaO6", "space_group": "P1", "property": "magnetic ground state among collinear orders", "method": {"name": "r²SCAN+U (U = 2.3 eV on Co and 1.7 eV on Mn)", "program": "dft", "known_error": "On oxides and halides with a U in our tests, it told rightly whether a magnet has a net moment or is an antiferromagnet in 158 of 184, missed measured ordered moments by 0.3 μB on average, and gave an order to 10 of 11 that really have none."}, "notes": ["The moments are spins alone, and a site's is that within a sphere whose radius is about 0.4 of its atom's shortest bond.", "A label such as Co1 counts that element's sites, in the structure's order.", "The values with spin–orbit coupling rest on a further run, with no atom moved and the spins started along c. All the others leave it out.", "Few compounds of Pa have been made, so a missing competing phase is likelier than usual.", "In our tests on oxides, the gap in r²SCAN with a U missed measured ones by 0.5 eV on average, and was about as often too wide as too narrow."], "caution": "Some of these results are doubtful; see the notes after them.", "structure": {"cell": {"a": 5.278, "b": 5.501, "c": 5.543, "alpha": 64, "beta": 63.22, "gamma": 58.37}, "sites": [["Co", "1a", 0, 0, 0], ["Co", "1a", 0.493, 0.477, 0.5108], ["Mn", "1a", 0.2785, 0.2842, 0.1299], ["Pa", "1a", 0.773, 0.7787, 0.6377], ["O", "1a", 0.0807, 0.3682, 0.8625], ["O", "1a", 0.1706, 0.8644, 0.3362], ["O", "1a", 0.3696, 0.6967, 0.8154], ["O", "1a", 0.5462, 0.1899, 0.3355], ["O", "1a", 0.6622, 0.0916, 0.8601], ["O", "1a", 0.8968, 0.5316, 0.3461]], "relaxed_in": "r²SCAN+U (U = 2.3 eV on Co and 1.7 eV on Mn)", "starting_structure": "a calculated one from the Alexandria database"}, "values": {"magnetic_order": "ferrimagnetic", "kind_of_order_is_decided_in_this_method": true, "net_moment_μB_per_formula_unit": 4.0, "magnetisation_T": 0.4, "site_moments_μB": {"Co1": 2.52, "Co2": -2.55, "Mn": 3.37, "Pa": 0.04, "O2": 0.03, "O3": 0.04, "O6": -0.03}, "with_spin_orbit": {"sizes_of_spin_moments_μB": {"Co": 2.53, "Mn": 3.37}, "net_spin_moment_μB_per_formula_unit": 4.0}, "without_it_on_the_same_k_points": {"sizes_of_spin_moments_μB": {"Co": 2.54, "Mn": 3.37}, "net_spin_moment_μB_per_formula_unit": 4.0}, "list_of_orders": [{"order": "the ground state's order (spins opposed in all of the Co2–Mn pairs at 2.98 Å, none of the Co1–Mn pairs at 3.09 Å, all of the Co2–Mn pairs at 3.50 Å, all of the Co1–Co2 pairs at 3.84 Å and all at 3.88 Å)", "energy_meV_per_magnetic_atom": -26}, {"order": "spins opposed in all of the Co2–Mn pairs at 2.98 Å, all of the Co1–Mn pairs at 3.09 Å, all of the Co2–Mn pairs at 3.50 Å, all of the Co1–Co2 pairs at 3.84 Å and all at 3.88 Å", "energy_meV_per_magnetic_atom": -20}, {"order": "spins opposed in none of the Co2–Mn pairs at 2.98 Å, all of the Co1–Mn pairs at 3.09 Å, all of the Co2–Mn pairs at 3.50 Å, all of the Co1–Co2 pairs at 3.84 Å and none at 3.88 Å", "energy_meV_per_magnetic_atom": -18.7}, {"order": "Co opposed to Mn (spins opposed in all of the Co2–Mn pairs at 2.98 Å, all of the Co1–Mn pairs at 3.09 Å, all of the Co2–Mn pairs at 3.50 Å, none of the Co1–Co2 pairs at 3.84 Å and none at 3.88 Å)", "energy_meV_per_magnetic_atom": -12.1}, {"order": "parallel spins", "energy_meV_per_magnetic_atom": 0}]}, "ground_state": {"method": "r²SCAN+U", "program": "dft", "energy_above_hull_meV_per_atom": 80}, "notes_on_the_results": {"notes": ["By their coarse meshes of k-points, the list's energies can be several meV off.", "Spins are opposed in all of the Co2–Mn pairs at 2.96 Å and in none of the Co1–Mn pairs at 3.08 Å.", "This is the lowest state found from 32 collinear starts. The list's distances and energies, per Co or Mn atom, are from rougher runs with fewer k-points, on the structure relaxed from parallel spins. With the two compared states relaxed and with the full k-points, this state lies 27 meV per Co or Mn atom below parallel spins. The list leaves out further states, from −17.6 up.", "The electrons with a U may settle in several states, and this is the lowest that a search found in this cell."]}}